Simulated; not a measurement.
{"film": "amorphous Al₂O₃", "guest": "Ta", "method": "Plane-wave PAW DFT in our DFT code, at Γ, in fixed periodic cells with one added atom of the guest. Many starts were proposed by a learned potential, and r²SCAN found every structure here, with a cutoff of 330 eV, coarse grids and a held total spin. Energies are single points at those structures, with a free spin and the program's search for lower electronic states, in r²SCAN, r²SCAN+rVV10 and PBEsol at 570 eV, and in HSE06 and DD-PBE0 at 510 eV. (The cutoffs are smooth, and the program's warnings quote their upper ends, 10% higher.) Another method may prefer another site, spin or path than r²SCAN's. DD-PBE0 is PBE0 with 1/ε∞ of exact exchange, here 0.36. A full shell with a wide gap was tested for a magnetic state only in r²SCAN. There is no spin–orbit coupling, and no thermal or zero-point term. A cell's highest filled and lowest empty Kohn–Sham levels are given where they lie at the guest, shifted for its images, which can put them outside the gap.", "cells": "The film is modelled by 6 periodic cells, with no surface, which were chosen from 8 for a low energy and a wide gap. First the learned potential PET-MAD-S 1.6 quenched them from the melt at a median rate of about 60 K/ps, with springs to keep hot anions from pairing. r²SCAN, in an earlier build of our DFT code, then aged each by keeping whichever of over 100 local disturbances lowered it, and r²SCAN+rVV10 relaxed it to zero stress. This record uses 4 of them.", "check_against_measurements": "We found no measured energy of solution or charge level to check these against. Ten ions' bonds in silica, two silicate glasses and As₂Se₃ were a mean of 3.7% from those in X-ray absorption, and mostly too long, which missed our mark of 3%. The measured ions have compensating charges nearby, which these lack, and six are in a glass of another composition.", "known_errors": "Cells scatter by a median 0.14 eV, and in 10 trials another seed's first search moved the stablest energy by a mean of 0.15 eV (each about 6% of a typical one), and at worst by 0.65 eV. In cells four times as large, 9 energies at charge +1 moved by a mean of 0.02 eV (about 1%), 16 at +2 by 0.10 eV (2%), and 10 at higher charges by 0.25 eV (5%), and at worst by 0.53 eV. About a tenth of charged sites have a potential that is centred away from the guest, and can be further off. VASP's r²SCAN, at the same structures, differed from 21 energies of solution by a mean of 0.04 eV (1.5%). A search twice as hard found a site over 0.1 eV lower for 16 of 81 charges, and ended that much higher for 3. Real films have rarer and deeper sites, and other defects, than a few small cells do, and their density may differ.", "film_alone": {"atoms_in_a_cell": {"Al": 44, "O": 66}, "density_g_per_cm3": 3.18, "r²SCAN_permittivity_at_Γ_as_a_median_of_three_cells": {"static": 7.99, "optical": 2.79}, "gap_at_Γ_eV": {"r²SCAN": 4.46, "r²SCAN+rVV10": 4.38, "PBEsol": 3.7, "HSE06": 5.53, "DD-PBE0": 7.41}}, "definitions": "An energy of solution is that of moving one atom from its own crystal (bcc Ta, relaxed in each semilocal method on a dense mesh), or from the vacuum, to the lowest site found in a cell. Any electrons go to or from the middle of that method's gap. A real contact sets another Fermi level, and each eV higher adds the charge × 1 eV, so a negative energy needn't mean that the metal dissolves. A charge is the whole cell's, and needn't be the guest's oxidation state. Its images are corrected by Kumagai and Oba's scheme. Charges from 0 to +4 were tried. A learned potential relaxed over 100 starts in a cell, in its voids and its bonds, and at each charge r²SCAN relaxed the lowest few and some others. In cell 1 r²SCAN also started from low sites found there for Pb, Zr and Al. In cell 2 r²SCAN also started from low sites found there for Fe and Mg. In cell 3 r²SCAN also started from low sites found there for Mo, Cr and Nb. In cell 4 r²SCAN also started from low sites found there for Y, Zr and W. The guest replaces no atom, so a slow reaction with the film could end lower. A charge has values only if r²SCAN leaves no loose electron, hole or spin in the film in at least half of the cells, though the film's own bonds may take up or give a pair of electrons. A level under 0 or over the gap lies in a band. Two of the film's atoms count as bonded up to 0.33 Å over their covalent radii's sum, unless both are Si, Ge, B or P and they share two or more N, O or C neighbours. A bond is listed as broken or made only if their distance also changes by over 0.5 Å, and a metal's contacts with metals, Si or Ge aren't listed.", "stablest_charge_at_mid-gap": {"r²SCAN": "+4", "r²SCAN+rVV10": "+4", "PBEsol": "+3", "HSE06": "+4", "DD-PBE0": "+4"}, "references'_moments_μB": {"the_free_atom": 3.0}, "mean_charge_levels_over_the_valence_edge_eV": {"r²SCAN": {"+4/+3": 2.27, "+3/+2": 2.83, "+2/+1": 2.99, "+1/0": 3.76}, "r²SCAN+rVV10": {"+4/+3": 2.25, "+3/+2": 2.81, "+2/+1": 2.98, "+1/0": 3.77}, "PBEsol": {"+4/+3": 1.82, "+3/+2": 2.51, "+2/+1": 2.71, "+1/0": 3.45}, "HSE06": {"+4/+3": 3.09, "+3/+2": 3.67, "+2/+1": 3.9, "+1/0": 4.5}, "DD-PBE0": {"+4/+3": 4.23, "+3/+2": 4.77, "+2/+1": 5.08, "+1/0": 5.57}}, "methods_agree_on": {"the_stablest_charge": false, "the_sign_from_its_crystal": true, "the_sign_from_the_free_atom": true}, "by_charge": {"0": {"mean_from_its_crystal_eV": {"r²SCAN": 3.66, "r²SCAN+rVV10": 3.5, "PBEsol": 3.53}, "mean_from_the_free_atom_eV": {"r²SCAN": -4.25, "r²SCAN+rVV10": -4.8, "PBEsol": -5.4, "HSE06": -3.9, "DD-PBE0": -3.86}, "r²SCAN_lowest_sites": {"cell 1": {"film's_bonds_changed": {"broken": {"Al–O": 9}, "made": {"Al–O": 3}}, "neighbours_Å": "O 1.80, O 1.99, O 2.10, O 2.34, O 2.49, Al 2.79", "cell's_moment_μB": 1.0, "guest's_Hirshfeld_moment_μB": 0.74, "highest_filled_level": {"over_the_film's_valence_edge_eV": 3.67, "share_on_the_guest": 0.62}}, "cell 2": {"from_its_crystal_eV": 3.08, "film's_bonds_changed": {"broken": {"Al–O": 13}, "made": {"Al–O": 10}}, "cell's_moment_μB": 1.0, "guest's_Hirshfeld_moment_μB": 0.77, "highest_filled_level": {"over_the_film's_valence_edge_eV": 3.15, "share_on_the_guest": 0.59}, "lowest_empty_level": {"over_the_film's_valence_edge_eV": 4.37, "share_on_the_guest": 0.54}}, "cell 3": {"from_its_crystal_eV": 3.94, "film's_bonds_changed": {"broken": {"Al–O": 7}, "made": {"Al–O": 8}}, "guest's_Bader_charge_e": 1.01, "cell's_moment_μB": 1.0, "guest's_Hirshfeld_moment_μB": 0.66, "highest_filled_level": {"over_the_film's_valence_edge_eV": 3.76, "share_on_the_guest": 0.55}}, "cell 4": {"film's_bonds_changed": {"broken": {"Al–O": 16}, "made": {"Al–O": 14}}, "guest's_Bader_charge_e": 1.41, "cell's_moment_μB": 1.0, "guest's_Hirshfeld_moment_μB": 0.67, "highest_filled_level": {"over_the_film's_valence_edge_eV": 3.06, "share_on_the_guest": 0.58}, "lowest_empty_level": {"over_the_film's_valence_edge_eV": 4.4, "share_on_the_guest": 0.57}}}}, "+1": {"mean_from_its_crystal_eV": {"r²SCAN": 2.14, "r²SCAN+rVV10": 1.92, "PBEsol": 1.93}, "mean_from_the_free_atom_eV": {"r²SCAN": -5.78, "r²SCAN+rVV10": -6.38, "PBEsol": -7.0, "HSE06": -5.64, "DD-PBE0": -5.72}, "r²SCAN_lowest_sites": {"cell 1": {"charge_correction_in_that_eV": 0.28, "film's_bonds_changed": {"broken": {"Al–O": 9}, "made": {"Al–O": 3}}, "guest's_Bader_charge_e": 1.96, "cell's_moment_μB": 0, "highest_filled_level": {"over_the_film's_valence_edge_eV": 1.97, "share_on_the_guest": 0.28}, "lowest_empty_level": {"over_the_film's_valence_edge_eV": 4.14, "share_on_the_guest": 0.53}}, "cell 2": {"from_its_crystal_eV": 2.01, "charge_correction_in_that_eV": 0.26, "film's_bonds_changed": {"broken": {"Al–O": 12}, "made": {"Al–O": 9}}, "neighbours_Å": "O 1.88, O 1.98, O 2.13, O 2.33, Al 2.75, Al 2.89", "cell's_moment_μB": 0, "highest_filled_level": {"over_the_film's_valence_edge_eV": 1.89, "share_on_the_guest": 0.41}, "lowest_empty_level": {"over_the_film's_valence_edge_eV": 3.56, "share_on_the_guest": 0.61}}, "cell 3": {"from_its_crystal_eV": 1.83, "charge_correction_in_that_eV": 0.09, "film's_bonds_changed": {"broken": {"Al–O": 16}, "made": {"Al–O": 21}}, "neighbours_Å": "O 2.10, O 2.12, O 2.19, O 2.19, O 2.28, O 2.32", "guest's_Bader_charge_e": 1.03, "cell's_moment_μB": 2.0, "guest's_Hirshfeld_moment_μB": 1.25, "highest_filled_level": {"over_the_film's_valence_edge_eV": 3.24, "share_on_the_guest": 0.57}}, "cell 4": {"charge_correction_in_that_eV": 0.31, "film's_bonds_changed": {"broken": {"Al–O": 13}, "made": {"Al–O": 12}}, "neighbours_Å": "O 1.92, O 2.06, O 2.10, O 2.10, O 2.19, O 2.25, Al 2.68", "guest's_Bader_charge_e": 1.93, "cell's_moment_μB": 0, "highest_filled_level": {"over_the_film's_valence_edge_eV": 1.65, "share_on_the_guest": 0.4}, "lowest_empty_level": {"over_the_film's_valence_edge_eV": 3.88, "share_on_the_guest": 0.51}}}}, "+3": {"mean_from_its_crystal_eV": {"r²SCAN": 0.78, "r²SCAN+rVV10": 0.52, "PBEsol": 0.42}, "mean_from_the_free_atom_eV": {"r²SCAN": -7.14, "r²SCAN+rVV10": -7.78, "PBEsol": -8.51, "HSE06": -7.67, "DD-PBE0": -8.17}, "r²SCAN_lowest_sites": {"cell 1": {"charge_correction_in_that_eV": 1.27, "film's_bonds_changed": {"broken": {"Al–O": 22}, "made": {"Al–O": 19}}, "guest's_Bader_charge_e": 2.09, "cell's_moment_μB": 2.0, "guest's_Hirshfeld_moment_μB": 1.48, "highest_filled_level": {"over_the_film's_valence_edge_eV": 2.25, "share_on_the_guest": 0.67}}, "cell 2": {"from_its_crystal_eV": 1.02, "charge_correction_in_that_eV": 1.76, "film's_bonds_changed": {"broken": {"Al–O": 9}, "made": {"Al–O": 7}}, "neighbours_Å": "O 1.88, O 1.92, O 1.99, O 2.06, O 2.26, Al 3.41", "guest's_Bader_charge_e": 2.13, "cell's_moment_μB": 0, "highest_filled_level": {"over_the_film's_valence_edge_eV": 0.82, "share_on_the_guest": 0.34}, "lowest_empty_level": {"over_the_film's_valence_edge_eV": 2.82, "share_on_the_guest": 0.61}}, "cell 3": {"from_its_crystal_eV": 0.0, "charge_correction_in_that_eV": 1.49, "film's_bonds_changed": {"broken": {"Al–O": 17}, "made": {"Al–O": 20}}, "neighbours_Å": "O 2.01, O 2.03, O 2.04, O 2.10, O 2.21, O 2.33, O 2.68", "guest's_Bader_charge_e": 2.03, "cell's_moment_μB": 0, "highest_filled_level": {"over_the_film's_valence_edge_eV": 1.31, "share_on_the_guest": 0.39}, "lowest_empty_level": {"over_the_film's_valence_edge_eV": 3.14, "share_on_the_guest": 0.59}}, "cell 4": {"charge_correction_in_that_eV": 1.96, "film's_bonds_changed": {"broken": {"Al–O": 12}, "made": {"Al–O": 12}}, "guest's_Bader_charge_e": 2.97, "cell's_moment_μB": 0, "lowest_empty_level": {"over_the_film's_valence_edge_eV": 2.45, "share_on_the_guest": 0.62}}}}}, "doubts": ["The cells are too small for a higher charge, which may be stabler.", "Some of these results are doubtful; see the notes after them."], "notes_on_the_results": {"doubts": ["At charge 0, the cells' sites rank quite differently in PBEsol than in r²SCAN, so the mean there is probably too high, and its levels unsure.", "At charge +1, the cells' sites rank quite differently in PBEsol than in r²SCAN, so the mean there is probably too high, and its levels unsure.", "At charge +2, the cells' sites rank quite differently in PBEsol than in r²SCAN, so the mean there is probably too high, and its levels unsure.", "At charge +3 in cell 4, in r²SCAN+rVV10 and PBEsol, an electron lies in the film, away from the guest.", "At charge +3, the cells' sites rank quite differently in PBEsol than in r²SCAN, so the mean there is probably too high, and its levels unsure.", "At charge +4, the cells' sites rank quite differently in PBEsol than in r²SCAN, so the mean there is probably too high, and its levels unsure."]}, "run_times": ["the guest's starting places, by geometry alone, 4 runs: 5 to 7 s each on 4 vCPUs (AMD EPYC 9755).", "relaxations with a learned potential, and not DFT, 40 runs (111 atoms): 7 to 28 s each on one shared H100.", "relaxations at each charge, in r²SCAN at the searches' cutoff, in our DFT code, 4 runs (111 atoms): 154 to 225 s each on one H100.", "relaxations at each charge, in r²SCAN at the searches' cutoff, in our DFT code, 25 runs (111 atoms): 426 to 1,241 s each on 4 vCPUs (AMD EPYC, AMD EPYC 9755, Intel Xeon).", "relaxations of the film with the guest taken out, in r²SCAN at the searches' cutoff, in our DFT code, 20 runs (110 atoms): 93 to 945 s each on 4 vCPUs (AMD EPYC, AMD EPYC 9755, Intel Xeon).", "single points in r²SCAN, with the search for lower states, in our DFT code, 20 runs (110 atoms): 40 to 272 s each on 8 vCPUs (AMD EPYC 9755).", "single points in r²SCAN, then r²SCAN+rVV10, then PBEsol, with the search for lower states, in our DFT code, 24 runs (110 to 111 atoms): 32 to 369 s each on 8 vCPUs (AMD EPYC, AMD EPYC 9755).", "single points in HSE06, then DD-PBE0, with the search for lower states, in our DFT code, 4 runs (110 atoms): 12 to 19 s each on one H200.", "single points in HSE06, then DD-PBE0, with the search for lower states, in our DFT code, 20 runs (111 atoms): 22 to 58 s each on one H100.", "the free atom in r²SCAN, in our DFT code (1 atoms): 185 s on 8 vCPUs (Intel Xeon).", "the free atom in r²SCAN+rVV10, in our DFT code (1 atoms): 312 s on 8 vCPUs (Intel Xeon).", "the free atom in PBEsol, in our DFT code (1 atoms): 91 s on 8 vCPUs (AMD EPYC).", "the free atom in HSE06, in our DFT code (1 atoms): 146 s on 8 vCPUs (AMD EPYC).", "the free atom in DD-PBE0, in our DFT code (1 atoms): 250 s on 8 vCPUs (AMD EPYC 9755).", "the guest's own crystal, relaxed in r²SCAN, in our DFT code (1 atoms): 25 s on 8 vCPUs (Intel Xeon).", "the guest's own crystal, relaxed in r²SCAN+rVV10, in our DFT code (1 atoms): 25 s on 8 vCPUs (Intel Xeon).", "the guest's own crystal, relaxed in PBEsol, in our DFT code (1 atoms): 19 s on 8 vCPUs (AMD EPYC)."]}